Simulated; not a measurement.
{"formula": "Y5Ge2O12", "space_group": "C2/m", "property": "relaxed structure and formation energy", "method": {"name": "r²SCAN", "program": "dft", "known_error": "On oxides and halides in our tests, it missed measured formation enthalpies by 0.07 eV per atom and volumes by 1% on average."}, "notes": ["A learned potential took the relaxation's first steps, and DFT finished it. No distortion of lower symmetry was looked for, except any that an order of spins or orbitals brings, so the crystal may be unstable against one.", "The hull is built from a list of measured and predicted phases of these elements, in the same method. Most of those were relaxed by a learned potential and then loosely by DFT, which in a few left the potential's cell as it was.", "In our tests the cohesive energies of 22 transition metals missed by 0.4 eV per atom on average, and a compound carries its elements' errors in proportion.", "The states at the Fermi level are averaged over about 0.1 eV.", "A label such as Y1 counts that element's sites, in the structure's order.", "No start had opposed spins.", "The formation energy is relative to hcp Y (ferromagnetic in r²SCAN, unlike the real metal; the moments lower it by about 40 meV per atom), diamond Ge and O₂ molecules.", "Our list of phases has no other structure of this formula, so none was compared.", "Without a U, r²SCAN can turn an insulating oxide or halide with moments into a metal.", "r²SCAN can give a metal moments that are too large, or that the real one lacks, and can choose the wrong order."], "values": {"formation_energy_eV_per_atom": -3.149, "energy_above_hull_meV_per_atom": 36, "cohesive_energy_eV_per_atom": 6.44, "band_gap_eV": 0.0, "states_at_fermi_level_per_eV_per_atom": 0.44, "unenhanced_sommerfeld_coefficient_mJ_per_K2_per_mol_of_atoms": 1.03, "density_g_per_cm3": 5.38, "volume_Å3_per_atom": 12.7, "magnetic_order": "ferromagnetic", "kind_of_order_is_decided_in_this_method": false, "net_moment_μB_per_formula_unit": 1.0, "dimensions_of_bonding": 3, "is_polar": false, "nearest_neighbours_Å": {"Ge–O": 1.86, "Y–O": 2.27}, "neighbours": {"Y1": "6 O (4 at 2.29 and 2 at 2.32 Å) [YO₆ octahedron, angles 77 to 103°]", "Y2 and Y3": "7 O at 2.27 to 2.37 Å", "Ge": "6 O (2 at 1.86, 2 at 1.90 and 2 at 1.95 Å) [GeO₆ octahedron, angles 83 to 96°]", "O1": "2 Ge at 1.90 Å (95° apart) and 1 Y at 2.32 Å", "O2": "2 Ge at 1.95 Å (97° apart) and 2 Y at 2.34 and 2.35 Å", "O3": "4 Y (3 at 2.29 and 1 at 2.30 Å)", "O4": "1 Ge at 1.86 Å and 3 Y (1 at 2.27, 1 at 2.36 and 1 at 2.37 Å)"}, "shortest_distances_of_other_pairs_Å": {"Ge–Ge": 2.81, "Y–Ge": 3.29, "Y–Y": 3.45}, "lowest_mixture_of_other_formulas": [{"formula": "Y2GeO5", "space_group": "C2/c", "share_of_atoms": 0.632, "formation_energy_eV_per_atom": -3.176, "structure_is_from": "the Materials Project"}, {"formula": "Y4GeO8", "space_group": "Pnma", "share_of_atoms": 0.342, "formation_energy_eV_per_atom": -3.446, "structure_is_by_analogy": true}, {"formula": "O2", "space_group": "C2/m", "share_of_atoms": 0.026, "formation_energy_eV_per_atom": -0.028, "structure_is_from": "the Materials Project"}], "energy_above_that_mixture_meV_per_atom": 36}, "structure": {"cell": {"a": 12.229, "b": 5.727, "c": 7.209, "beta": 107.14}, "sites": [["Y", "2a", 0, 0, 0], ["Y", "4i", 0.3059, 0, 0.1428], ["Y", "4i", 0.3061, 0, 0.6637], ["Ge", "4h", 0, 0.2453, 0.5], ["O", "4i", 0, 0, 0.6775], ["O", "4i", 0.4995, 0, 0.6786], ["O", "8j", 0.1531, 0.2495, 0.0757], ["O", "8j", 0.1591, 0.2594, 0.5801]], "relaxed_in": "r²SCAN", "before_relaxation": {"source": "a calculated one from the Alexandria database", "space_group": "C2/m", "cell": {"a": 12.343, "b": 5.792, "c": 7.287, "beta": 107.19}, "sites": [["Y", "2a", 0, 0, 0], ["Y", "4i", 0.3055, 0, 0.1424], ["Y", "4i", 0.3062, 0, 0.6643], ["Ge", "4h", 0, 0.2453, 0.5], ["O", "4i", 0.0001, 0, 0.6787], ["O", "4i", 0.4995, 0, 0.6798], ["O", "8j", 0.153, 0.2494, 0.0755], ["O", "8j", 0.1598, 0.2598, 0.5805]]}}, "notes_on_the_results": {"notes": ["The relaxed crystal is itself among the listed phases, one from Alexandria."]}, "run_times": {"relaxation_and_ground_state": ["The learned potential PET-MAD, first guess at the structure, which DFT may not use (19 atoms): 19 s on 4 vCPUs (AMD EPYC).", "r²SCAN single point, 2 runs (19 atoms): 12 s (120 k-points, light settings) and 27 s (48 k-points, spin-polarised) on 4 vCPUs (AMD EPYC).", "r²SCAN single point, 4 runs (19 atoms): from 9 s (120 k-points, spin-polarised, light settings) to 52 s (450 k-points, spin-polarised) on 16 vCPUs (AMD EPYC), summing to 88 s.", "r²SCAN relaxation, 2 runs (19 atoms): 26 s (192 k-points, 5 steps) and 2.0 min (200 k-points, spin-polarised, 7 steps) on 16 vCPUs (AMD EPYC).", "r²SCAN single point with band energies, 2 runs (19 atoms, 450 k-points, spin-polarised): 61 s (bands at 20 k-points) and 89 s (bands at 282 k-points) on 16 vCPUs (AMD EPYC).", "Together these used 1.8 vCPU-hours."]}}